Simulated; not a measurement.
{"material": "amorphous La₀.₇Ta₀.₃O₁.₈ on 4H-SiC", "family": "amorphous insulators on GaN and silicon carbide", "design": {"channel": "4H-SiC", "host": "La", "guest": "Ta", "share": 0.3, "nitrogen": 0}, "what": "one periodic stack of amorphous La₀.₇Ta₀.₃O₁.₈ and 4H-SiC(0001), with two interfaces", "formula": "La21Ta9C120H24O66Si120", "method": "Quenched from the melt with the learned potential PET-MAD, and partly relaxed in r²SCAN with the channel's inner planes held. The barriers use this stack's line-up, HSE06 edges for the channel, and dielectric-dependent PBE0 edges for the vibrating glass. The channel is two mirrored halves, whose backs are capped with hydrogen and face each other across a gap.", "check_against_measurements": {"summary": "Barriers for holes were compared with 18 photoemission values from three groups, mostly of simple oxides on GaN. A change of insulator within one group's values was 0.63 eV off, against 1.03 eV for predicting no change, but among the metal oxides alone it was hardly better than predicting no change. Barriers for electrons failed the same check (1.6 eV off, no better than no change), and oxynitrides, the interface's own dipole and the other properties are unchecked.", "properties": {"barrier for holes": {"bar": "missed, with an error in a change of 0.63 eV, where 0.5 was allowed and predicting no change gives 1.03", "least_change_taken_as_resolved": "0.65 eV"}}, "failed": {"barrier for electrons": "an error in a change of 1.63 eV, against a bar of 0.50 and 1.60 for predicting no change"}}, "known_limit": "Against 12 measured cases on GaN and SiC, ten of this method's conduction edges were within about 0.8 eV, as often high as low. MgO's was about 3 eV too low, and that of an oxide of Al and Ti 1.5 eV too high. So a change in the barrier for electrons between insulators was no better than predicting none.", "caveats": ["By our own rule, a cell is partly crystallised if its cations' strongest Bragg peak is over half a perfect crystal's. Glassy ones have 0.15 to 0.4 of it, and some lie between.", "The hybrid's gaps of these glasses can miss those of real films by about 2 eV either way. Silica's is 9.9 eV against a measured 8.9 (Afanas'ev and Stesmans, 2000), and MgO's barriers on GaN are 2.3 eV for holes and 0.1 for electrons, against a measured 1.2 and 2.8 (Supardan and colleagues, 2019)."], "quench_ps": 13.8, "partly_crystallised": false, "strongest_bragg_peak_of_the_cations": 0.418, "barriers_ev": {"electrons": 0.407, "holes": 2.126}, "r2scan_gap_at_one_k_point_ev": 2.484, "largest_force_left_ev_angstrom": 0.08, "structure_from_learned_potential": {"lattice_angstrom": [[9.228, 5.328, 0.0], [-9.228, 5.328, 0.0], [0.0, 0.0, 45.066]], "sites_fractional": [["Si", 0.9988, 0.4999, 0.6091], ["Si", 0.1697, 0.8335, 0.607], ["Si", 0.0025, 0.9974, 0.6071], ["Si", 0.1688, 0.3287, 0.6088], ["Si", 0.3351, 0.6672, 0.6084], ["Si", 0.3349, 0.1663, 0.6065], ["Si", 0.4995, 0.5003, 0.6088], ["Si", 0.6693, 0.8328, 0.6068], ["Si", 0.5003, 0.998, 0.6063], ["Si", 0.666, 0.3362, 0.6091], ["Si", 0.8309, 0.6622, 0.6087], ["Si", 0.837, 0.1633, 0.6085], ["C", 0.1679, 0.6659, 0.5945], ["C", 0.3347, 0.9995, 0.5933], ["C", 0.1672, 0.1644, 0.5935], ["C", 0.3321, 0.4994, 0.5951], ["C", 0.501, 0.8315, 0.5939], ["C", 0.5001, 0.334, 0.5941], ["C", 0.6667, 0.6653, 0.5941], ["C", 0.8364, 0.9988, 0.5935], ["C", 0.6691, 0.1671, 0.5954], ["C", 0.8334, 0.4985, 0.5942], ["C", 0.0007, 0.83, 0.5946], ["C", 0.0021, 0.3328, 0.5954], ["Si", 0.1666, 0.6662, 0.5523], ["Si", 0.3334, 0.9999, 0.5516], ["Si", 0.1665, 0.1665, 0.5519], ["Si", 0.3329, 0.4999, 0.5526], ["Si", 0.5, 0.8325, 0.5519], ["Si", 0.5003, 0.3339, 0.5523], ["Si", 0.6666, 0.6661, 0.5523], ["Si", 0.834, 0.0, 0.5519], ["Si", 0.6675, 0.1673, 0.5527], ["Si", 0.8331, 0.4996, 0.5525], ["Si", 0.9998, 0.8324, 0.5523], ["Si", 0.0003, 0.3334, 0.5528], ["C", 0.1667, 0.5, 0.5384], ["C", 0.3333, 0.8333, 0.5384], ["C", 0.1667, 1.0, 0.5384], ["C", 0.3333, 0.3333, 0.5384], ["C", 0.5, 0.6667, 0.5384], ["C", 0.5, 0.1667, 0.5384], ["C", 0.6667, 0.5, 0.5384], ["C", 0.8333, 0.8333, 0.5384], ["C", 0.6667, 1.0, 0.5384], ["C", 0.8333, 0.3333, 0.5384], ["C", 0.0, 0.6667, 0.5384], ["C", 0.0, 0.1667, 0.5384], ["Si", 0.1667, 0.5, 0.4964], ["Si", 0.3333, 0.8333, 0.4964], ["Si", 0.1667, 1.0, 0.4964], ["Si", 0.3333, 0.3333, 0.4964], ["Si", 0.5, 0.6667, 0.4964], ["Si", 0.5, 0.1667, 0.4964], ["Si", 0.6667, 0.5, 0.4964], ["Si", 0.8333, 0.8333, 0.4964], ["Si", 0.6667, 1.0, 0.4964], ["Si", 0.8333, 0.3333, 0.4964], ["Si", 0.0, 0.6667, 0.4964], ["Si", 0.0, 0.1667, 0.4964], ["C", 0.1667, 0.6667, 0.4824], ["C", 0.3333, 0.0, 0.4824], ["C", 0.1667, 0.1667, 0.4824], ["C", 0.3333, 0.5, 0.4824], ["C", 0.5, 0.8333, 0.4824], ["C", 0.5, 0.3333, 0.4824], ["C", 0.6667, 0.6667, 0.4824], ["C", 0.8333, 0.0, 0.4824], ["C", 0.6667, 0.1667, 0.4824], ["C", 0.8333, 0.5, 0.4824], ["C", 0.0, 0.8333, 0.4824], ["C", 0.0, 0.3333, 0.4824], ["Si", 0.1667, 0.6667, 0.4405], ["Si", 0.3333, 0.0, 0.4405], ["Si", 0.1667, 0.1667, 0.4405], ["Si", 0.3333, 0.5, 0.4405], ["Si", 0.5, 0.8333, 0.4405], ["Si", 0.5, 0.3333, 0.4405], ["Si", 0.6667, 0.6667, 0.4405], ["Si", 0.8333, 0.0, 0.4405], ["Si", 0.6667, 0.1667, 0.4405], ["Si", 0.8333, 0.5, 0.4405], ["Si", 0.0, 0.8333, 0.4405], ["Si", 0.0, 0.3333, 0.4405], ["C", 1.0, 0.5, 0.4266], ["C", 0.1667, 0.8333, 0.4266], ["C", 0.0, 0.0, 0.4266], ["C", 0.1667, 0.3333, 0.4266], ["C", 0.3333, 0.6667, 0.4266], ["C", 0.3333, 0.1667, 0.4266], ["C", 0.5, 0.5, 0.4266], ["C", 0.6667, 0.8333, 0.4266], ["C", 0.5, 1.0, 0.4266], ["C", 0.6667, 0.3333, 0.4266], ["C", 0.8333, 0.6667, 0.4266], ["C", 0.8333, 0.1667, 0.4266], ["Si", 1.0, 0.5, 0.3846], ["Si", 0.1667, 0.8333, 0.3846], ["Si", 0.0, 0.0, 0.3846], ["Si", 0.1667, 0.3333, 0.3846], ["Si", 0.3333, 0.6667, 0.3846], ["Si", 0.3333, 0.1667, 0.3846], ["Si", 0.5, 0.5, 0.3846], ["Si", 0.6667, 0.8333, 0.3846], ["Si", 0.5, 1.0, 0.3846], ["Si", 0.6667, 0.3333, 0.3846], ["Si", 0.8333, 0.6667, 0.3846], ["Si", 0.8333, 0.1667, 0.3846], ["C", 0.1667, 0.6667, 0.3706], ["C", 0.3333, 0.0, 0.3706], ["C", 0.1667, 0.1667, 0.3706], ["C", 0.3333, 0.5, 0.3706], ["C", 0.5, 0.8333, 0.3706], ["C", 0.5, 0.3333, 0.3706], ["C", 0.6667, 0.6667, 0.3706], ["C", 0.8333, 0.0, 0.3706], ["C", 0.6667, 0.1667, 0.3706], ["C", 0.8333, 0.5, 0.3706], ["C", 0.0, 0.8333, 0.3706], ["C", 0.0, 0.3333, 0.3706], ["H", 0.1667, 0.6667, 0.3469], ["H", 0.3333, 0.0, 0.3469], ["H", 0.1667, 0.1667, 0.3469], ["H", 0.3333, 0.5, 0.3469], ["H", 0.5, 0.8333, 0.3469], ["H", 0.5, 0.3333, 0.3469], ["H", 0.6667, 0.6667, 0.3469], ["H", 0.8333, 0.0, 0.3469], ["H", 0.6667, 0.1667, 0.3469], ["H", 0.8333, 0.5, 0.3469], ["H", 0.0, 0.8333, 0.3469], ["H", 0.0, 0.3333, 0.3469], ["Si", 0.9974, 0.5052, 0.9987], ["Si", 0.1647, 0.8389, 0.9973], ["Si", 0.9904, 0.9971, 1.0], ["Si", 0.1665, 0.3279, 0.9991], ["Si", 0.3296, 0.6653, 0.9985], ["Si", 0.3341, 0.1683, 0.0008], ["Si", 0.4992, 0.5011, 0.0011], ["Si", 0.6603, 0.8292, 0.001], ["Si", 0.4982, 0.0029, 0.0002], ["Si", 0.6654, 0.3353, 0.0013], ["Si", 0.8314, 0.6712, 0.0006], ["Si", 0.8364, 0.1752, 0.9997], ["C", 0.1656, 0.6708, 0.012], ["C", 0.3319, 0.001, 0.0137], ["C", 0.1636, 0.1626, 0.0136], ["C", 0.3305, 0.4993, 0.0132], ["C", 0.4951, 0.8331, 0.0132], ["C", 0.4989, 0.3347, 0.0145], ["C", 0.6643, 0.6671, 0.0151], ["C", 0.8269, 0.0012, 0.0136], ["C", 0.6662, 0.1686, 0.0139], ["C", 0.8316, 0.5021, 0.0138], ["C", 0.9993, 0.8355, 0.0137], ["C", 0.0038, 0.3392, 0.0131], ["Si", 0.1665, 0.6675, 0.055], ["Si", 0.3325, 0.9997, 0.0558], ["Si", 0.166, 0.1657, 0.0558], ["Si", 0.3323, 0.4999, 0.0556], ["Si", 0.4988, 0.8332, 0.0557], ["Si", 0.4998, 0.3336, 0.0563], ["Si", 0.6664, 0.6668, 0.0564], ["Si", 0.8322, 0.0002, 0.0557], ["Si", 0.6667, 0.1668, 0.056], ["Si", 0.8334, 0.5004, 0.0558], ["Si", 0.0005, 0.8339, 0.0556], ["Si", 0.0011, 0.3348, 0.0554], ["C", 0.1667, 0.5, 0.0697], ["C", 0.3333, 0.8333, 0.0697], ["C", 0.1667, 1.0, 0.0697], ["C", 0.3333, 0.3333, 0.0697], ["C", 0.5, 0.6667, 0.0697], ["C", 0.5, 0.1667, 0.0697], ["C", 0.6667, 0.5, 0.0697], ["C", 0.8333, 0.8333, 0.0697], ["C", 0.6667, 1.0, 0.0697], ["C", 0.8333, 0.3333, 0.0697], ["C", 0.0, 0.6667, 0.0697], ["C", 0.0, 0.1667, 0.0697], ["Si", 0.1667, 0.5, 0.1117], ["Si", 0.3333, 0.8333, 0.1117], ["Si", 0.1667, 1.0, 0.1117], ["Si", 0.3333, 0.3333, 0.1117], ["Si", 0.5, 0.6667, 0.1117], ["Si", 0.5, 0.1667, 0.1117], ["Si", 0.6667, 0.5, 0.1117], ["Si", 0.8333, 0.8333, 0.1117], ["Si", 0.6667, 1.0, 0.1117], ["Si", 0.8333, 0.3333, 0.1117], ["Si", 0.0, 0.6667, 0.1117], ["Si", 0.0, 0.1667, 0.1117], ["C", 0.1667, 0.6667, 0.1257], ["C", 0.3333, 0.0, 0.1257], ["C", 0.1667, 0.1667, 0.1257], ["C", 0.3333, 0.5, 0.1257], ["C", 0.5, 0.8333, 0.1257], ["C", 0.5, 0.3333, 0.1257], ["C", 0.6667, 0.6667, 0.1257], ["C", 0.8333, 0.0, 0.1257], ["C", 0.6667, 0.1667, 0.1257], ["C", 0.8333, 0.5, 0.1257], ["C", 0.0, 0.8333, 0.1257], ["C", 0.0, 0.3333, 0.1257], ["Si", 0.1667, 0.6667, 0.1676], ["Si", 0.3333, 0.0, 0.1676], ["Si", 0.1667, 0.1667, 0.1676], ["Si", 0.3333, 0.5, 0.1676], ["Si", 0.5, 0.8333, 0.1676], ["Si", 0.5, 0.3333, 0.1676], ["Si", 0.6667, 0.6667, 0.1676], ["Si", 0.8333, 0.0, 0.1676], ["Si", 0.6667, 0.1667, 0.1676], ["Si", 0.8333, 0.5, 0.1676], ["Si", 0.0, 0.8333, 0.1676], ["Si", 0.0, 0.3333, 0.1676], ["C", 1.0, 0.5, 0.1815], ["C", 0.1667, 0.8333, 0.1815], ["C", 0.0, 0.0, 0.1815], ["C", 0.1667, 0.3333, 0.1815], ["C", 0.3333, 0.6667, 0.1815], ["C", 0.3333, 0.1667, 0.1815], ["C", 0.5, 0.5, 0.1815], ["C", 0.6667, 0.8333, 0.1815], ["C", 0.5, 1.0, 0.1815], ["C", 0.6667, 0.3333, 0.1815], ["C", 0.8333, 0.6667, 0.1815], ["C", 0.8333, 0.1667, 0.1815], ["Si", 1.0, 0.5, 0.2235], ["Si", 0.1667, 0.8333, 0.2235], ["Si", 0.0, 0.0, 0.2235], ["Si", 0.1667, 0.3333, 0.2235], ["Si", 0.3333, 0.6667, 0.2235], ["Si", 0.3333, 0.1667, 0.2235], ["Si", 0.5, 0.5, 0.2235], ["Si", 0.6667, 0.8333, 0.2235], ["Si", 0.5, 1.0, 0.2235], ["Si", 0.6667, 0.3333, 0.2235], ["Si", 0.8333, 0.6667, 0.2235], ["Si", 0.8333, 0.1667, 0.2235], ["C", 0.1667, 0.6667, 0.2375], ["C", 0.3333, 0.0, 0.2375], ["C", 0.1667, 0.1667, 0.2375], ["C", 0.3333, 0.5, 0.2375], ["C", 0.5, 0.8333, 0.2375], ["C", 0.5, 0.3333, 0.2375], ["C", 0.6667, 0.6667, 0.2375], ["C", 0.8333, 0.0, 0.2375], ["C", 0.6667, 0.1667, 0.2375], ["C", 0.8333, 0.5, 0.2375], ["C", 0.0, 0.8333, 0.2375], ["C", 0.0, 0.3333, 0.2375], ["H", 0.1667, 0.6667, 0.2612], ["H", 0.3333, 0.0, 0.2612], ["H", 0.1667, 0.1667, 0.2612], ["H", 0.3333, 0.5, 0.2612], ["H", 0.5, 0.8333, 0.2612], ["H", 0.5, 0.3333, 0.2612], ["H", 0.6667, 0.6667, 0.2612], ["H", 0.8333, 0.0, 0.2612], ["H", 0.6667, 0.1667, 0.2612], ["H", 0.8333, 0.5, 0.2612], ["H", 0.0, 0.8333, 0.2612], ["H", 0.0, 0.3333, 0.2612], ["O", 0.7305, 0.3533, 0.8322], ["O", 0.1527, 0.219, 0.8806], ["La", 0.9665, 0.5079, 0.8567], ["O", 0.8485, 0.1962, 0.9638], ["O", 0.1668, 0.6194, 0.8916], ["La", 0.1067, 0.4369, 0.6801], ["O", 0.3392, 0.0748, 0.911], ["O", 0.5928, 0.2854, 0.7088], ["O", 0.5182, 0.5816, 0.8492], ["La", 0.3534, 0.6929, 0.8538], ["Ta", 0.7753, 0.3814, 0.7399], ["O", 0.9172, 0.4552, 0.7698], ["O", 0.3309, 0.2905, 0.6993], ["O", 0.3238, 0.1574, 0.6428], ["O", 0.6386, 0.8073, 0.9644], ["O", 0.4966, 0.5057, 0.6444], ["La", 0.1463, 0.738, 0.7802], ["O", 0.893, 0.9963, 0.8973], ["La", 0.5945, 0.4976, 0.6864], ["O", 0.9786, 0.1391, 0.7848], ["O", 0.8191, 0.5525, 0.7182], ["O", 0.0063, 0.9946, 0.6441], ["O", 0.171, 0.8554, 0.9609], ["O", 0.6006, 0.106, 0.9129], ["O", 0.9358, 0.0033, 0.8374], ["O", 0.1531, 0.6594, 0.8246], ["O", 0.8103, 0.8944, 0.7524], ["O", 0.0629, 0.9382, 0.7898], ["La", 0.8021, 0.5414, 0.9289], ["O", 0.3961, 0.9037, 0.8655], ["O", 0.4845, 0.9826, 0.6427], ["O", 0.5021, 0.5088, 0.9647], ["O", 0.3407, 0.5046, 0.913], ["O", 0.3517, 0.1754, 0.964], ["La", 0.1349, 0.0832, 0.9303], ["O", 0.4871, 0.5926, 0.7284], ["O", 0.8797, 0.3294, 0.7084], ["O", 0.339, 0.6847, 0.6459], ["La", 0.5975, 0.4522, 0.8082], ["Ta", 0.8299, 0.9619, 0.6714], ["O", 0.6891, 0.9406, 0.7979], ["Ta", 0.9451, 0.1602, 0.8684], ["La", 0.0998, 0.427, 0.9313], ["O", 0.1877, 0.9953, 0.6958], ["La", 0.5507, 0.1427, 0.8643], ["O", 0.5792, 0.3363, 0.9076], ["O", 0.4134, 0.2569, 0.8378], ["O", 0.1858, 0.8402, 0.6444], ["O", 0.749, 0.0986, 0.8547], ["Ta", 0.1992, 0.1516, 0.674], ["O", 0.7125, 0.1567, 0.7527], ["La", 0.7371, 0.0099, 0.9326], ["O", 0.0023, 0.5079, 0.6452], ["O", 0.018, 0.136, 0.6895], ["O", 0.5116, 0.8002, 0.9116], ["O", 0.6554, 0.3303, 0.9641], ["O", 0.3601, 0.9319, 0.7637], ["O", 0.731, 0.0045, 0.7005], ["O", 0.6389, 0.6306, 0.9107], ["O", 0.4996, 0.0164, 0.9633], ["O", 0.6585, 0.3409, 0.645], ["La", 0.5626, 0.8878, 0.7513], ["O", 0.6824, 0.8476, 0.6431], ["O", 0.3477, 0.3704, 0.7803], ["La", 0.8052, 0.2034, 0.8044], ["O", 0.6093, 0.3417, 0.7649], ["O", 0.3339, 0.6546, 0.7724], ["O", 0.1609, 0.4001, 0.7319], ["O", 0.1695, 0.3056, 0.9629], ["O", 0.8269, 0.68, 0.965], ["Ta", 0.3308, 0.4979, 0.7535], ["O", 0.4465, 0.9584, 0.7007], ["La", 0.3096, 0.8321, 0.9218], ["Ta", 0.5026, 0.6438, 0.9355], ["O", 0.9665, 0.9917, 0.964], ["O", 0.1907, 0.692, 0.6951], ["O", 0.8742, 0.6399, 0.8785], ["O", 0.333, 0.6597, 0.9613], ["La", 0.1713, 0.1698, 0.8161], ["O", 0.1747, 0.3121, 0.6451], ["O", 0.7763, 0.7191, 0.8099], ["O", 0.8405, 0.1473, 0.6448], ["La", 0.7685, 0.7699, 0.8648], ["O", 0.8205, 0.81, 0.6919], ["O", 0.0285, 0.3022, 0.8364], ["La", 0.9327, 0.1581, 0.7357], ["Ta", 0.5089, 0.1834, 0.9372], ["La", 0.4158, 0.3865, 0.8811], ["O", 0.8265, 0.6566, 0.6446], ["La", 0.3952, 0.1255, 0.7352], ["O", 0.9895, 0.515, 0.9622], ["Ta", 0.3309, 0.8336, 0.6698], ["La", 0.9819, 0.7296, 0.6832], ["O", 0.9285, 0.2969, 0.8942], ["Ta", 0.8612, 0.9084, 0.7922], ["La", 0.6665, 0.1712, 0.6759]]}, "structure_after_r2scan": {"lattice_angstrom": [[9.228, 5.328, 0.0], [-9.228, 5.328, 0.0], [0.0, 0.0, 45.066]], "sites_fractional": [["Si", 0.9992, 0.4996, 0.6092], ["Si", 0.1705, 0.8332, 0.607], ["Si", 0.0033, 0.9969, 0.6072], ["Si", 0.1698, 0.3284, 0.6089], ["Si", 0.3361, 0.6669, 0.6084], ["Si", 0.3353, 0.1659, 0.6065], ["Si", 0.5, 0.5, 0.6088], ["Si", 0.6699, 0.8327, 0.6072], ["Si", 0.5009, 0.9979, 0.6063], ["Si", 0.6662, 0.3355, 0.6092], ["Si", 0.831, 0.6613, 0.6089], ["Si", 0.8377, 0.163, 0.6086], ["C", 0.1686, 0.6656, 0.5946], ["C", 0.3351, 0.9993, 0.5932], ["C", 0.1677, 0.164, 0.5935], ["C", 0.3328, 0.4992, 0.595], ["C", 0.5019, 0.8315, 0.5939], ["C", 0.5005, 0.3336, 0.5941], ["C", 0.6673, 0.6653, 0.5942], ["C", 0.8369, 0.9984, 0.5936], ["C", 0.6696, 0.1668, 0.5954], ["C", 0.8337, 0.498, 0.5943], ["C", 0.0012, 0.8295, 0.5948], ["C", 0.0028, 0.3327, 0.5956], ["Si", 0.1668, 0.6661, 0.5524], ["Si", 0.3334, 0.9999, 0.5517], ["Si", 0.1666, 0.1664, 0.5519], ["Si", 0.3329, 0.4999, 0.5527], ["Si", 0.5001, 0.8324, 0.552], ["Si", 0.5004, 0.3338, 0.5524], ["Si", 0.6667, 0.6661, 0.5525], ["Si", 0.8342, 0.9999, 0.552], ["Si", 0.6676, 0.1672, 0.5527], ["Si", 0.8331, 0.4994, 0.5526], ["Si", 0.9999, 0.8322, 0.5524], ["Si", 0.0005, 0.3333, 0.5529], ["C", 0.1667, 0.5, 0.5384], ["C", 0.3333, 0.8333, 0.5384], ["C", 0.1667, 1.0, 0.5384], ["C", 0.3333, 0.3333, 0.5384], ["C", 0.5, 0.6667, 0.5384], ["C", 0.5, 0.1667, 0.5384], ["C", 0.6667, 0.5, 0.5384], ["C", 0.8333, 0.8333, 0.5384], ["C", 0.6667, 1.0, 0.5384], ["C", 0.8333, 0.3333, 0.5384], ["C", 0.0, 0.6667, 0.5384], ["C", 0.0, 0.1667, 0.5384], ["Si", 0.1667, 0.5, 0.4964], ["Si", 0.3333, 0.8333, 0.4964], ["Si", 0.1667, 1.0, 0.4964], ["Si", 0.3333, 0.3333, 0.4964], ["Si", 0.5, 0.6667, 0.4964], ["Si", 0.5, 0.1667, 0.4964], ["Si", 0.6667, 0.5, 0.4964], ["Si", 0.8333, 0.8333, 0.4964], ["Si", 0.6667, 1.0, 0.4964], ["Si", 0.8333, 0.3333, 0.4964], ["Si", 0.0, 0.6667, 0.4964], ["Si", 0.0, 0.1667, 0.4964], ["C", 0.1667, 0.6667, 0.4824], ["C", 0.3333, 0.0, 0.4824], ["C", 0.1667, 0.1667, 0.4824], ["C", 0.3333, 0.5, 0.4824], ["C", 0.5, 0.8333, 0.4824], ["C", 0.5, 0.3333, 0.4824], ["C", 0.6667, 0.6667, 0.4824], ["C", 0.8333, 0.0, 0.4824], ["C", 0.6667, 0.1667, 0.4824], ["C", 0.8333, 0.5, 0.4824], ["C", 0.0, 0.8333, 0.4824], ["C", 0.0, 0.3333, 0.4824], ["Si", 0.1667, 0.6667, 0.4405], ["Si", 0.3333, 0.0, 0.4405], ["Si", 0.1667, 0.1667, 0.4405], ["Si", 0.3333, 0.5, 0.4405], ["Si", 0.5, 0.8333, 0.4405], ["Si", 0.5, 0.3333, 0.4405], ["Si", 0.6667, 0.6667, 0.4405], ["Si", 0.8333, 0.0, 0.4405], ["Si", 0.6667, 0.1667, 0.4405], ["Si", 0.8333, 0.5, 0.4405], ["Si", 0.0, 0.8333, 0.4405], ["Si", 0.0, 0.3333, 0.4405], ["C", 1.0, 0.5, 0.4266], ["C", 0.1667, 0.8333, 0.4266], ["C", 0.0, 0.0, 0.4266], ["C", 0.1667, 0.3333, 0.4266], ["C", 0.3333, 0.6667, 0.4266], ["C", 0.3333, 0.1667, 0.4266], ["C", 0.5, 0.5, 0.4266], ["C", 0.6667, 0.8333, 0.4266], ["C", 0.5, 1.0, 0.4266], ["C", 0.6667, 0.3333, 0.4266], ["C", 0.8333, 0.6667, 0.4266], ["C", 0.8333, 0.1667, 0.4266], ["Si", 1.0, 0.5, 0.3846], ["Si", 0.1667, 0.8333, 0.3846], ["Si", 0.0, 0.0, 0.3846], ["Si", 0.1667, 0.3333, 0.3846], ["Si", 0.3333, 0.6667, 0.3846], ["Si", 0.3333, 0.1667, 0.3846], ["Si", 0.5, 0.5, 0.3846], ["Si", 0.6667, 0.8333, 0.3846], ["Si", 0.5, 1.0, 0.3846], ["Si", 0.6667, 0.3333, 0.3846], ["Si", 0.8333, 0.6667, 0.3846], ["Si", 0.8333, 0.1667, 0.3846], ["C", 0.1667, 0.6667, 0.3706], ["C", 0.3333, 0.0, 0.3706], ["C", 0.1667, 0.1667, 0.3706], ["C", 0.3333, 0.5, 0.3706], ["C", 0.5, 0.8333, 0.3706], ["C", 0.5, 0.3333, 0.3706], ["C", 0.6667, 0.6667, 0.3706], ["C", 0.8333, 0.0, 0.3706], ["C", 0.6667, 0.1667, 0.3706], ["C", 0.8333, 0.5, 0.3706], ["C", 0.0, 0.8333, 0.3706], ["C", 0.0, 0.3333, 0.3706], ["H", 0.1667, 0.6667, 0.3469], ["H", 0.3333, 0.0, 0.3469], ["H", 0.1667, 0.1667, 0.3469], ["H", 0.3333, 0.5, 0.3469], ["H", 0.5, 0.8333, 0.3469], ["H", 0.5, 0.3333, 0.3469], ["H", 0.6667, 0.6667, 0.3469], ["H", 0.8333, 0.0, 0.3469], ["H", 0.6667, 0.1667, 0.3469], ["H", 0.8333, 0.5, 0.3469], ["H", 0.0, 0.8333, 0.3469], ["H", 0.0, 0.3333, 0.3469], ["Si", 0.997, 0.5042, 0.9989], ["Si", 0.1646, 0.8376, 0.9975], ["Si", 0.9917, 0.9967, 0.9999], ["Si", 0.1664, 0.3282, 0.9993], ["Si", 0.3301, 0.6653, 0.9986], ["Si", 0.3346, 0.1684, 0.0012], ["Si", 0.4992, 0.5011, 0.0013], ["Si", 0.6612, 0.8297, 0.0009], ["Si", 0.498, 0.003, 0.0005], ["Si", 0.6656, 0.3352, 0.0016], ["Si", 0.8312, 0.6706, 0.001], ["Si", 0.8354, 0.1734, 0.9998], ["C", 0.1657, 0.6698, 0.0122], ["C", 0.3316, 0.0007, 0.0139], ["C", 0.1642, 0.1629, 0.0137], ["C", 0.3306, 0.4993, 0.0134], ["C", 0.4957, 0.8335, 0.0132], ["C", 0.4993, 0.3351, 0.0147], ["C", 0.6643, 0.6672, 0.0151], ["C", 0.8279, 0.0006, 0.0136], ["C", 0.6662, 0.1684, 0.0141], ["C", 0.8315, 0.5018, 0.014], ["C", 0.9995, 0.8349, 0.0139], ["C", 0.0029, 0.3381, 0.0132], ["Si", 0.1666, 0.6673, 0.0549], ["Si", 0.3324, 0.9995, 0.0557], ["Si", 0.1661, 0.1656, 0.0557], ["Si", 0.3323, 0.4999, 0.0555], ["Si", 0.4988, 0.8332, 0.0556], ["Si", 0.4999, 0.3337, 0.0563], ["Si", 0.6663, 0.6668, 0.0564], ["Si", 0.8321, 0.9999, 0.0557], ["Si", 0.6666, 0.1667, 0.0559], ["Si", 0.8332, 0.5002, 0.0559], ["Si", 0.0006, 0.8338, 0.0556], ["Si", 0.001, 0.3346, 0.0554], ["C", 0.1667, 0.5, 0.0697], ["C", 0.3333, 0.8333, 0.0697], ["C", 0.1667, 1.0, 0.0697], ["C", 0.3333, 0.3333, 0.0697], ["C", 0.5, 0.6667, 0.0697], ["C", 0.5, 0.1667, 0.0697], ["C", 0.6667, 0.5, 0.0697], ["C", 0.8333, 0.8333, 0.0697], ["C", 0.6667, 1.0, 0.0697], ["C", 0.8333, 0.3333, 0.0697], ["C", 0.0, 0.6667, 0.0697], ["C", 0.0, 0.1667, 0.0697], ["Si", 0.1667, 0.5, 0.1117], ["Si", 0.3333, 0.8333, 0.1117], ["Si", 0.1667, 1.0, 0.1117], ["Si", 0.3333, 0.3333, 0.1117], ["Si", 0.5, 0.6667, 0.1117], ["Si", 0.5, 0.1667, 0.1117], ["Si", 0.6667, 0.5, 0.1117], ["Si", 0.8333, 0.8333, 0.1117], ["Si", 0.6667, 1.0, 0.1117], ["Si", 0.8333, 0.3333, 0.1117], ["Si", 0.0, 0.6667, 0.1117], ["Si", 0.0, 0.1667, 0.1117], ["C", 0.1667, 0.6667, 0.1257], ["C", 0.3333, 0.0, 0.1257], ["C", 0.1667, 0.1667, 0.1257], ["C", 0.3333, 0.5, 0.1257], ["C", 0.5, 0.8333, 0.1257], ["C", 0.5, 0.3333, 0.1257], ["C", 0.6667, 0.6667, 0.1257], ["C", 0.8333, 0.0, 0.1257], ["C", 0.6667, 0.1667, 0.1257], ["C", 0.8333, 0.5, 0.1257], ["C", 0.0, 0.8333, 0.1257], ["C", 0.0, 0.3333, 0.1257], ["Si", 0.1667, 0.6667, 0.1676], ["Si", 0.3333, 0.0, 0.1676], ["Si", 0.1667, 0.1667, 0.1676], ["Si", 0.3333, 0.5, 0.1676], ["Si", 0.5, 0.8333, 0.1676], ["Si", 0.5, 0.3333, 0.1676], ["Si", 0.6667, 0.6667, 0.1676], ["Si", 0.8333, 0.0, 0.1676], ["Si", 0.6667, 0.1667, 0.1676], ["Si", 0.8333, 0.5, 0.1676], ["Si", 0.0, 0.8333, 0.1676], ["Si", 0.0, 0.3333, 0.1676], ["C", 1.0, 0.5, 0.1815], ["C", 0.1667, 0.8333, 0.1815], ["C", 0.0, 0.0, 0.1815], ["C", 0.1667, 0.3333, 0.1815], ["C", 0.3333, 0.6667, 0.1815], ["C", 0.3333, 0.1667, 0.1815], ["C", 0.5, 0.5, 0.1815], ["C", 0.6667, 0.8333, 0.1815], ["C", 0.5, 1.0, 0.1815], ["C", 0.6667, 0.3333, 0.1815], ["C", 0.8333, 0.6667, 0.1815], ["C", 0.8333, 0.1667, 0.1815], ["Si", 1.0, 0.5, 0.2235], ["Si", 0.1667, 0.8333, 0.2235], ["Si", 0.0, 0.0, 0.2235], ["Si", 0.1667, 0.3333, 0.2235], ["Si", 0.3333, 0.6667, 0.2235], ["Si", 0.3333, 0.1667, 0.2235], ["Si", 0.5, 0.5, 0.2235], ["Si", 0.6667, 0.8333, 0.2235], ["Si", 0.5, 1.0, 0.2235], ["Si", 0.6667, 0.3333, 0.2235], ["Si", 0.8333, 0.6667, 0.2235], ["Si", 0.8333, 0.1667, 0.2235], ["C", 0.1667, 0.6667, 0.2375], ["C", 0.3333, 0.0, 0.2375], ["C", 0.1667, 0.1667, 0.2375], ["C", 0.3333, 0.5, 0.2375], ["C", 0.5, 0.8333, 0.2375], ["C", 0.5, 0.3333, 0.2375], ["C", 0.6667, 0.6667, 0.2375], ["C", 0.8333, 0.0, 0.2375], ["C", 0.6667, 0.1667, 0.2375], ["C", 0.8333, 0.5, 0.2375], ["C", 0.0, 0.8333, 0.2375], ["C", 0.0, 0.3333, 0.2375], ["H", 0.1667, 0.6667, 0.2612], ["H", 0.3333, 0.0, 0.2612], ["H", 0.1667, 0.1667, 0.2612], ["H", 0.3333, 0.5, 0.2612], ["H", 0.5, 0.8333, 0.2612], ["H", 0.5, 0.3333, 0.2612], ["H", 0.6667, 0.6667, 0.2612], ["H", 0.8333, 0.0, 0.2612], ["H", 0.6667, 0.1667, 0.2612], ["H", 0.8333, 0.5, 0.2612], ["H", 0.0, 0.8333, 0.2612], ["H", 0.0, 0.3333, 0.2612], ["O", 0.7385, 0.3559, 0.8324], ["O", 0.1599, 0.2215, 0.8781], ["La", 0.9726, 0.5092, 0.8566], ["O", 0.8444, 0.1902, 0.964], ["O", 0.1685, 0.621, 0.893], ["La", 0.1113, 0.4397, 0.6797], ["O", 0.3404, 0.0828, 0.9113], ["O", 0.6015, 0.2887, 0.7094], ["O", 0.5265, 0.5857, 0.8495], ["La", 0.3622, 0.6953, 0.8561], ["Ta", 0.7848, 0.385, 0.7394], ["O", 0.9281, 0.4585, 0.7692], ["O", 0.3371, 0.2911, 0.6994], ["O", 0.3257, 0.1565, 0.6428], ["O", 0.6406, 0.8098, 0.9642], ["O", 0.4955, 0.5042, 0.6445], ["La", 0.1587, 0.7376, 0.7803], ["O", 0.9016, 0.9988, 0.8975], ["La", 0.6011, 0.4992, 0.6854], ["O", 0.9861, 0.1397, 0.7849], ["O", 0.8279, 0.5571, 0.7188], ["O", 0.0081, 0.9939, 0.6442], ["O", 0.1713, 0.8519, 0.9612], ["O", 0.5956, 0.1006, 0.9131], ["O", 0.9402, 0.0036, 0.8374], ["O", 0.1627, 0.6585, 0.8252], ["O", 0.8219, 0.8969, 0.7523], ["O", 0.0751, 0.9424, 0.7906], ["La", 0.807, 0.5442, 0.9294], ["O", 0.3962, 0.906, 0.8662], ["O", 0.4861, 0.9837, 0.6427], ["O", 0.5017, 0.5087, 0.965], ["O", 0.3444, 0.503, 0.9129], ["O", 0.3532, 0.1767, 0.9643], ["La", 0.1391, 0.0935, 0.9304], ["O", 0.4968, 0.5934, 0.7275], ["O", 0.8856, 0.3312, 0.7082], ["O", 0.3398, 0.6828, 0.6462], ["La", 0.6059, 0.4543, 0.8079], ["Ta", 0.8331, 0.9623, 0.6713], ["O", 0.6974, 0.939, 0.7975], ["Ta", 0.9504, 0.1603, 0.8679], ["La", 0.1046, 0.4328, 0.9313], ["O", 0.1913, 0.9953, 0.6958], ["La", 0.556, 0.1431, 0.8643], ["O", 0.5872, 0.3381, 0.9079], ["O", 0.4237, 0.2598, 0.8377], ["O", 0.1878, 0.8394, 0.6445], ["O", 0.7522, 0.096, 0.8546], ["Ta", 0.2039, 0.1529, 0.6741], ["O", 0.7218, 0.1563, 0.7528], ["La", 0.7397, 0.0116, 0.9314], ["O", 0.0028, 0.5073, 0.6454], ["O", 0.0221, 0.1351, 0.6896], ["O", 0.5122, 0.799, 0.9113], ["O", 0.6567, 0.3311, 0.9645], ["O", 0.3715, 0.9348, 0.7641], ["O", 0.7357, 0.0052, 0.7008], ["O", 0.6423, 0.6319, 0.9112], ["O", 0.4991, 0.0176, 0.9635], ["O", 0.6585, 0.339, 0.6452], ["La", 0.5743, 0.8878, 0.7508], ["O", 0.6825, 0.847, 0.6436], ["O", 0.3563, 0.3713, 0.7799], ["La", 0.8094, 0.2037, 0.8041], ["O", 0.6198, 0.3388, 0.7658], ["O", 0.3445, 0.6549, 0.7713], ["O", 0.1691, 0.4019, 0.7312], ["O", 0.1692, 0.308, 0.9631], ["O", 0.8266, 0.6791, 0.9654], ["Ta", 0.3402, 0.4977, 0.7524], ["O", 0.4507, 0.9582, 0.7006], ["La", 0.3131, 0.8378, 0.9223], ["Ta", 0.5051, 0.6441, 0.9357], ["O", 0.9725, 0.9928, 0.964], ["O", 0.1935, 0.6934, 0.6953], ["O", 0.8807, 0.6417, 0.8792], ["O", 0.3336, 0.659, 0.9613], ["La", 0.1806, 0.1721, 0.8167], ["O", 0.1762, 0.3119, 0.6453], ["O", 0.7869, 0.7212, 0.81], ["O", 0.842, 0.1468, 0.6451], ["La", 0.7762, 0.7707, 0.8644], ["O", 0.8246, 0.8107, 0.6917], ["O", 0.0273, 0.3038, 0.8361], ["La", 0.941, 0.1617, 0.7358], ["Ta", 0.5108, 0.185, 0.9376], ["La", 0.4252, 0.3894, 0.881], ["O", 0.8259, 0.6544, 0.6448], ["La", 0.4039, 0.127, 0.7359], ["O", 0.9883, 0.5122, 0.9625], ["Ta", 0.3337, 0.8335, 0.6696], ["La", 0.9869, 0.7322, 0.6827], ["O", 0.932, 0.2918, 0.895], ["Ta", 0.8714, 0.9117, 0.7922], ["La", 0.6689, 0.1705, 0.6758]]}, "definitions": "The barrier for holes is the channel's valence edge less the insulator's, and that for electrons is the insulator's conduction edge less the channel's. By our own rule, the glass's valence edge passes over one filled level for every 20 anions, which in oxides usually puts it 0.2 to 0.7 eV under the highest, and with nitrogen can put it further. Its conduction edge passes over up to as many empty levels that are spread over fewer than ten atoms.", "run_times": ["r²SCAN and HSE06 on the channel's crystal (8 atoms): 8 s on 16 vCPUs (Intel Xeon).", "melt, quench and vibrations of the glass with PET-MAD, 6 runs (95 atoms): 2,157 to 3,503 s each on 4 vCPUs (AMD EPYC).", "r²SCAN relaxation of the glass in the DFT code, 6 runs (95 atoms): 153 to 1,189 s each on 16 vCPUs (AMD EPYC, Intel Xeon).", "levels of the glass in the DFT code, once with HSE06 and twice with dielectric-dependent PBE0, 6 runs (95 atoms): 379 to 467 s each on 16 vCPUs (AMD EPYC, Intel Xeon).", "melt and quench of the insulator on the channel with PET-MAD, 10 runs (264 atoms): 1,198 to 1,435 s each on 16 vCPUs (AMD EPYC).", "r²SCAN relaxation of the stack in the DFT code, 10 runs (360 atoms): 215 to 1,100 s each on 16 vCPUs (AMD EPYC, Intel Xeon)."]}